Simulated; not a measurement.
{"formula": "Na3MnV3S8", "space_group": "R-3m", "property": "a calculation that gave no result", "of": {"calculation": "a calculation of field gradients", "settings": {"element": "Na", "spin_orbit": false}}, "method": {"name": "a calculation of field gradients, for the crystal as relaxed in r²SCAN", "program": "dft"}, "notes": ["The remaining notes are on the crystal's structure and ground state.", "r²SCAN can choose the wrong magnetic order, or give one to a crystal that really has none."], "caution": "The crystal's structure or ground state is in some doubt; see the notes after the results.", "structure": {"cell": {"a": 7.036, "c": 19.909}, "sites": [["Na", "9d", 0.5, 0, 0.5], ["Mn", "3a", 0, 0, 0], ["V", "9e", 0.5, 0, 0], ["S", "6c", 0, 0, 0.2653], ["S", "18h", 0.1635, 0.8365, 0.0668]], "relaxed_in": "r²SCAN", "starting_structure": "a calculated one from the Alexandria database"}, "ground_state": {"method": "r²SCAN", "program": "dft", "energy_above_hull_meV_per_atom": 0, "magnetic_order": "ferromagnetic"}, "notes_on_the_results": {"notes": ["The electrons settled in another state when they were calculated again.", "The remaining notes are on the crystal's structure and ground state.", "Calculated moments can open a gap as narrow as this crystal's in one that is really a metal, as r²SCAN's do in TaSe₂, though a real gap may also be wider."]}, "run_times": {"this_calculation": ["r²SCAN single point with electric field gradients, 3 runs (15 atoms, 162 k-points, spin-polarised): 20 s to 2.4 min each on 16 vCPUs, summing to 3.2 min."]}}